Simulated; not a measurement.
{"series": "Loss of an alkene from X in GaH2X, in the gas", "what_changes": "the ligand X", "about": "These values are gathered from the members' own records, and the series may have further members that aren't given here. A pair of members is compared in the methods that have both. The methods disagree on it if two put it in opposite orders, each by more than any stated margin, and it's otherwise too close to tell if one is within that margin. Signs are counted likewise. A percentage is null where the mean size is within the margin. Agreement between methods doesn't show that they're right.", "quantities": [{"quantity": "the reaction's enthalpy at 298 K, in kJ/mol", "methods_and_checks": ["Single points, in Gaussian bases, on PBE0-D3(BJ) structures, with shared vibrational and spin–orbit terms. CCSD(T) is in a triple-zeta basis, with MP2's correction to quadruple zeta. A member may never have been made. The check that follows covers only the members that are marked as within it. On 16 measured enthalpies of reductive elimination (of H2, CH4, SiH4 or a halogen, mostly from groups 13 and 14), ωB97M-V is off by a mean of 11 kJ/mol (3.7%), and passes the marks that were set beforehand."], "members": [{"member": "GaH2(NHtBu) (X = NHtBu, tert-butylamido)", "ωB97M-V": 60.5, "PBE0-D3(BJ)": 67.1, "r²SCAN-D4": 61.4, "ωB97M(2)": 64.9, "CCSD(T)": 63.0}, {"member": "GaH2(NEtMe) (X = NEtMe, ethylmethylamido)", "ωB97M-V": 77.1, "PBE0-D3(BJ)": 91.0, "r²SCAN-D4": 83.1, "ωB97M(2)": 80.6, "CCSD(T)": 76.0}, {"member": "GaH2(NEt2) (X = NEt2, diethylamido)", "ωB97M-V": 72.3, "PBE0-D3(BJ)": 86.1, "r²SCAN-D4": 77.5, "ωB97M(2)": 75.7, "CCSD(T)": 71.4}, {"member": "GaH2(NiPr2) (X = NiPr2, diisopropylamido)", "ωB97M-V": 63.3, "PBE0-D3(BJ)": 71.3, "r²SCAN-D4": 63.5, "ωB97M(2)": 66.4, "CCSD(T)": 63.7}, {"member": "GaH2(OEt) (X = OEt, ethoxo)", "ωB97M-V": 53.0, "PBE0-D3(BJ)": 65.9, "r²SCAN-D4": 60.5, "ωB97M(2)": 54.8, "CCSD(T)": 48.9}, {"member": "GaH2(OiPr) (X = OiPr, isopropoxo)", "ωB97M-V": 58.3, "PBE0-D3(BJ)": 67.0, "r²SCAN-D4": 63.4, "ωB97M(2)": 61.2, "CCSD(T)": 56.5}, {"member": "GaH2(OtBu) (X = OtBu, tert-butoxo)", "ωB97M-V": 57.7, "PBE0-D3(BJ)": 61.6, "r²SCAN-D4": 59.7, "ωB97M(2)": 60.2, "CCSD(T)": 57.0}], "agreement": {"margin": 4.0, "all methods": {"on_each_member's_sign": {"agree": 7, "disagree": 0}, "on_each_pair's_order": {"agree": 11, "disagree": 1, "too_close_to_tell": 9}}, "PBE0-D3(BJ) against ωB97M-V": {"on_each_member's_sign": {"agree": 7, "disagree": 0}, "on_each_pair's_order": {"agree": 14, "disagree": 1, "too_close_to_tell": 6}, "mean_difference": 9.69, "mean_absolute_difference_as_percent_of_the_mean_size": 15.3, "mean_absolute_difference_in_changes_between_members_as_percent_of_their_mean_size": 46.3}, "r²SCAN-D4 against ωB97M-V": {"on_each_member's_sign": {"agree": 7, "disagree": 0}, "on_each_pair's_order": {"agree": 11, "disagree": 0, "too_close_to_tell": 10}, "mean_difference": 3.84, "mean_absolute_difference_as_percent_of_the_mean_size": 6.1, "mean_absolute_difference_in_changes_between_members_as_percent_of_their_mean_size": 33.1}, "ωB97M(2) against ωB97M-V": {"on_each_member's_sign": {"agree": 7, "disagree": 0}, "on_each_pair's_order": {"agree": 17, "disagree": 0, "too_close_to_tell": 4}, "mean_difference": 3.09, "mean_absolute_difference_as_percent_of_the_mean_size": 4.9, "mean_absolute_difference_in_changes_between_members_as_percent_of_their_mean_size": 9.7}, "CCSD(T) against ωB97M-V": {"on_each_member's_sign": {"agree": 7, "disagree": 0}, "on_each_pair's_order": {"agree": 17, "disagree": 0, "too_close_to_tell": 4}, "mean_difference": -0.814, "mean_absolute_difference_as_percent_of_the_mean_size": 2.6, "mean_absolute_difference_in_changes_between_members_as_percent_of_their_mean_size": 23.1}}}, {"quantity": "the saddle point's enthalpy over the separate reactants at 298 K, in kJ/mol", "methods_and_checks": ["Single points, in Gaussian bases, on PBE0-D3(BJ) structures, with shared vibrational and spin–orbit terms. CCSD(T) is in a triple-zeta basis, with MP2's correction to quadruple zeta. A member may never have been made. The check that follows covers only the members that are marked as within it. A check on 9 measured activation energies (of β-hydride elimination from alkyls of B, Al and Ga, and of the decay of SiH4, Si2H6 and GeH4) missed its marks, as only 5 gave a saddle in PBE0. With ωB97M-V added for such saddles, 9 of the same cases give one, and ωB97M-V is off by a mean of 10 kJ/mol (6.3%), and most on Si2H6, whose saddle lies under its products. Its changes between like molecules are 83% off, and too few are clear for a verdict."], "members": [{"member": "GaH2(NHtBu) (X = NHtBu, tert-butylamido)", "ωB97M-V": 307.4, "PBE0-D3(BJ)": 293.9, "r²SCAN-D4": 288.6, "ωB97M(2)": 312.7, "CCSD(T)": 310.7}, {"member": "GaH2(NEtMe) (X = NEtMe, ethylmethylamido)", "ωB97M-V": 302.7, "PBE0-D3(BJ)": 292.2, "r²SCAN-D4": 286.1, "ωB97M(2)": 305.9, "CCSD(T)": 302.6}, {"member": "GaH2(NEt2) (X = NEt2, diethylamido)", "note": "PBE0-D3(BJ) gave no saddle here that could be followed down to both sides, so for this barrier the structures and vibrations of the saddle and the reactants are ωB97M-V's.", "ωB97M-V": 295.7, "PBE0-D3(BJ)": 290.3, "r²SCAN-D4": 287.0, "ωB97M(2)": 301.0, "CCSD(T)": 299.8}, {"member": "GaH2(NiPr2) (X = NiPr2, diisopropylamido)", "ωB97M-V": 289.4, "PBE0-D3(BJ)": 280.4, "r²SCAN-D4": 275.9, "ωB97M(2)": 294.1, "CCSD(T)": 293.3}, {"member": "GaH2(OEt) (X = OEt, ethoxo)", "ωB97M-V": 261.2, "PBE0-D3(BJ)": 256.4, "r²SCAN-D4": 244.1, "ωB97M(2)": 262.6, "CCSD(T)": 264.9}, {"member": "GaH2(OiPr) (X = OiPr, isopropoxo)", "ωB97M-V": 257.1, "PBE0-D3(BJ)": 250.2, "r²SCAN-D4": 235.5, "ωB97M(2)": 257.9, "CCSD(T)": 261.0}, {"member": "GaH2(OtBu) (X = OtBu, tert-butoxo)", "ωB97M-V": 248.5, "PBE0-D3(BJ)": 239.0, "r²SCAN-D4": 222.3, "ωB97M(2)": 247.9, "CCSD(T)": 253.2}], "agreement": {"margin": 4.0, "all methods": {"on_each_member's_sign": {"agree": 7, "disagree": 0}, "on_each_pair's_order": {"agree": 17, "disagree": 0, "too_close_to_tell": 4}}, "PBE0-D3(BJ) against ωB97M-V": {"on_each_member's_sign": {"agree": 7, "disagree": 0}, "on_each_pair's_order": {"agree": 18, "disagree": 0, "too_close_to_tell": 3}, "mean_difference": -8.51, "mean_absolute_difference_as_percent_of_the_mean_size": 3.0, "mean_absolute_difference_in_changes_between_members_as_percent_of_their_mean_size": 12.9}, "r²SCAN-D4 against ωB97M-V": {"on_each_member's_sign": {"agree": 7, "disagree": 0}, "on_each_pair's_order": {"agree": 18, "disagree": 0, "too_close_to_tell": 3}, "mean_difference": -17.5, "mean_absolute_difference_as_percent_of_the_mean_size": 6.2, "mean_absolute_difference_in_changes_between_members_as_percent_of_their_mean_size": 23.4}, "ωB97M(2) against ωB97M-V": {"on_each_member's_sign": {"agree": 7, "disagree": 0}, "on_each_pair's_order": {"agree": 21, "disagree": 0}, "mean_difference": 2.87, "mean_absolute_difference_as_percent_of_the_mean_size": 1.1, "mean_absolute_difference_in_changes_between_members_as_percent_of_their_mean_size": 9.9}, "CCSD(T) against ωB97M-V": {"on_each_member's_sign": {"agree": 7, "disagree": 0}, "on_each_pair's_order": {"agree": 19, "disagree": 0, "too_close_to_tell": 2}, "mean_difference": 3.36, "mean_absolute_difference_as_percent_of_the_mean_size": 1.2, "mean_absolute_difference_in_changes_between_members_as_percent_of_their_mean_size": 5.4}}}]}